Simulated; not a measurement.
{"formula": "Ca2Co2Ga3", "space_group": "C2/m", "property": "Bader charges", "method": {"name": "r²SCAN, with Bader's analysis of the density", "program": "our DFT code", "known_error": "In our tests on over 100 crystals, our DFT code's and VASP's mean charges of an element differed by 0.01 e in the median, and by about 0.3 e at most, in perchlorates, where our DFT code's match a calculation with all the electrons."}, "notes": ["Sites are numbered by element in the order of the structure's list, and are given only where an element's atoms differ by 0.05 e or more.", "A Bader charge is not an oxidation state: in a salt it's usually smaller, and in an alloy it also counts how the atoms share the space.", "Our own script averages the atoms' charges, and gives any maximum of the density on a bond between two like atoms of a non-metal or metalloid to those atoms.", "Electrons between the atoms, as in an electride, count as an atom's unless the density has a maximum there.", "The remaining notes are on the crystal's structure and ground state.", "r²SCAN puts the magnetic metals Cr, Fe and Co too low in energy beside many of their compounds, so one that has been made can seem unstable, most of all where that element is among its competing phases.", "r²SCAN can give a metal moments that are too large, or that the real one lacks, and can choose the wrong order."], "values": {"mean_charges_e": {"Ca": 1.32, "Co": -0.69, "Ga": -0.42}, "charges_of_unlike_sites_e": {"Ga1": -0.34, "Ga2": -0.46}, "mean_basin_volumes_Å3": {"Ca": 14.6, "Co": 18.5, "Ga": 21.0}}, "structure": {"cell": {"a": 10.371, "b": 3.997, "c": 7.224, "beta": 120.4}, "sites": [["Ca", "4i", 0.3571, 0, 0.2347], ["Co", "4i", 0.3866, 0, 0.807], ["Ga", "2a", 0, 0, 0], ["Ga", "4i", 0.1559, 0, 0.4413]], "relaxed_in": "r²SCAN", "starting_structure": "a calculated one from the Alexandria database"}, "ground_state": {"method": "r²SCAN", "program": "our DFT code", "energy_above_hull_meV_per_atom": 122, "magnetic_order": "antiferromagnetic"}, "run_times": {"this_property": ["Our DFT code, r²SCAN single point with Bader charges (14 atoms, 378 k-points, spin-polarised): 58 s on 16 vCPUs (AMD EPYC)."]}}